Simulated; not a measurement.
{"formula": "GaAl3N4", "space_group": "Pmn2_1", "property": "point defect", "of": {"defect": "C on N's site", "site": ["N", "2a", 0, 0.1651, 0.3899]}, "method": {"name": "HSE06 supercell at one k-point, with the atoms held where r²SCAN left them after a search in PBEsol, and corrected for its size", "program": "VASP 6.6.1, with our DFT code for the band gap and the permittivities, and pydefect 0.10.1 for the correction", "known_error": "Only two deep acceptors' levels were checked, which were 0.06 and 0.13 eV deeper than measured."}, "notes": ["Each charge's spin was chosen in PBEsol, at a k-point that splits degenerate levels, so a higher one may be the true one. Only the nearest neighbours are listed, so longer bonds may be left out.", "The remaining notes are on the crystal's structure and ground state.", "The gap in r²SCAN is typically 20 to 30% too narrow, by our tests."], "caution": "Some of these results are doubtful; see the notes after them.", "values": {"host_band_gap_eV": 4.96, "stable_charges": [1, 0, -1], "transition_levels": [{"charges": "+1/0", "above_valence_band_eV": 0.58, "below_conduction_band_eV": 4.38}, {"charges": "0/-1", "above_valence_band_eV": 1.5, "below_conduction_band_eV": 3.47}]}, "structure": {"cell": {"a": 6.248, "b": 5.41, "c": 5.039}, "sites": [["Ga", "2a", 0, 0.1661, 0], ["Al", "2a", 0, 0.8314, 0.4996], ["Al", "4b", 0.2499, 0.3339, 0.4995], ["N", "2a", 0, 0.1651, 0.3899], ["N", "2a", 0, 0.8248, 0.876], ["N", "4b", 0.2444, 0.6631, 0.3758]], "relaxed_in": "r²SCAN", "starting_structure": "a calculated one from the Alexandria database"}, "ground_state": {"method": "r²SCAN", "program": "our DFT code", "energy_above_hull_meV_per_atom": 2, "magnetic_order": "none"}, "notes_on_the_results": {"notes": ["Charges from +3 to −1 were calculated, in a supercell of 64 atoms whose images lie 9.7 Å apart. There, at one mean-value k-point, away from Γ, VASP relaxed 18 defect structures with PBEsol, and then, with r²SCAN, the best at each charge that the defect held. A relaxation stops, often at its first step in the second functional, once it is predicted to gain under 4 meV more in the first or 8 meV in the second, and that gain is counted. One that runs out of steps may have up to 50 meV left. The size correction (after Kumagai and Oba) uses a static permittivity of 8.1 to 9.4 by axis. Of three sites it is on the one that is lowest at a charge of −1, by 0.03 and 0.07 eV in PBEsol. Its other charges were started only there, and on another site its levels may differ.", "VASP then ran HSE06 on four of the defect's structures and on the perfect cell, with the atoms held. Those are the states that were stable in r²SCAN or might become so, and the hybrid hasn't tested any other charge. The valence-band top is the perfect cell's highest level, moved by r²SCAN's step from its k-point to the true top, and the gap of 5.0 eV is HSE06's by our DFT code.", "As the Fermi level rises through the gap, the defect's charge goes from +1 to 0, then −1. (+1/0) lies 0.58 eV above the valence-band top and 4.38 eV below the conduction-band bottom. (0/−1) lies 1.50 eV above the valence-band top and 3.47 eV below the conduction-band bottom.", "Counting from the valence-band top, the study from r²SCAN's energies, in the same gap, has (+2/+1) at 0.19 eV; (+1/0) at 0.78 eV; (0/−1) at 1.68 eV.", "At a charge of −1, it has 3 Al at 1.90 Å and 1 Ga at 1.93 Å, where N had 3 Al at 1.89 Å and 1 Ga at 1.96 Å. At a charge of 0, with one unpaired electron and 54% of the atoms' spin on one C, it has 3 Al at 1.95 to 1.99 Å and 1 Ga at 1.96 Å, where N had 3 Al at 1.89 Å and 1 Ga at 1.96 Å. At a charge of +1, with two unpaired electrons and 51% of the atoms' spin on one C, it has 1 Ga at 1.96 Å and 3 Al at 2.05 Å, where N had 3 Al at 1.89 Å and 1 Ga at 1.96 Å.", "HSE06 often makes so wide a gap too narrow, by a few tenths of an eV or, in the widest, by over 2 eV, so levels may lie further from one edge or both than is given, and one just inside the true gap may be missed."]}, "run_times": {"this_property": ["Our DFT code, r²SCAN single point (16 atoms, 54 k-points): 5 s on 4 vCPUs (AMD EPYC).", "Our DFT code, HSE06 single point (16 atoms, 36 k-points): 19 s on 16 vCPUs (AMD EPYC).", "Our DFT code, r²SCAN single point with band energies (16 atoms, 108 k-points, bands at 4 k-points): 7 s on 4 vCPUs (AMD EPYC).", "Our DFT code, r²SCAN DFPT Γ-point phonons, permittivity and Born charges with their ground state (16 atoms, 54 k-points, further k-points of its own for the field's response): 25 s on 16 vCPUs (AMD EPYC).", "pydefect, finite-size charge corrections, 23 runs: 2 to 4 s each on 4 vCPUs (AMD EPYC), summing to 58 s.", "Its runs, timed or not, include those on the perfect crystal, and the semilocal search for the defect's structures."]}}